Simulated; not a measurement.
{"formula": "Cu2GaAlTe4", "space_group": "I-4", "property": "phonon spectrum", "method": {"name": "harmonic phonons by finite displacements in r²SCAN+rVV10", "program": "The DFT code for the forces and phonopy 4.13 for the interpolation, with our own scripts for the force constants and sums", "known_error": "In our tests of r²SCAN on insulators without moments, the highest optical frequency at Γ, without any longitudinal shift, was typically 1.3% from the measured one (91 crystals) and the entropy at 298 K 1.2% (62), with nine in ten within about 6 and 4%, but one soft polar mode was 30% too low."}, "notes": ["The force constants are from frozen waves at 4 distinct wavevectors, on a superlattice that is at least 12 Å across.", "The LO–TO splitting is from Born charges and ε∞ found by perturbation theory with r²SCAN.", "The optical frequencies at Γ are without the shift of the longitudinal modes.", "The sums over the modes are given whether or not the crystal survives to each temperature, and leave out anharmonicity and thermal expansion.", "An instability between the calculated wavevectors could be missed, as could a weak one to a uniform strain.", "The Debye temperature is that of a Debye spectrum with the same mean frequency, and can lie far from the usual one, which rests on the sound waves.", "The dispersion's lines are in the reciprocal axes of the conventional cell, and run from Γ up to the wave that doubles the primitive cell. A point with * is interpolated, which is least sure for the lowest branches, and can make a real mode imaginary. At ζ = 0 the longitudinal modes have their shift for that direction.", "Wavevectors q are in the reciprocal axes of the conventional cell.", "The values leave out spin–orbit coupling.", "The remaining notes are on the crystal's structure and ground state.", "r²SCAN+rVV10 puts Cu's and Ag's filled d levels too high, so such a compound's gap is typically 0.6 to 1.1 eV too narrow, and can close.", "With spin–orbit coupling a gap in r²SCAN+rVV10 is usually too narrow, so it needn't be nearer the real one than the gap without."], "values": {"has_imaginary_modes": false, "highest_frequency_cm-1": 320, "optical_frequencies_at_gamma_cm-1": [59, 59, 77, 81, 81, 86, 135, 139, 151, 151, 151, 164, 173, 173, 177, 203, 203, 204, 307, 308, 308], "highest_longitudinal_frequency_at_gamma_cm-1": 318, "frequencies_at_zone_boundary_cm-1": {"q = (1/2, 1/2, 0)": [43, 44, 46, 48, 52, 55, 77, 80, 119, 120, 139, 140, 159, 161, 166, 167, 174, 176, 204, 207, 208, 310, 311, 320], "q = (0, 0, 1)": [50, 50, 53, 53, 61, 62, 62, 66, 96, 103, 149, 152, 155, 155, 172, 172, 172, 174, 205, 205, 212, 316, 317, 317], "q = (1/2, 0, 1/2)": [50, 52, 60, 63, 64, 72, 85, 85, 103, 105, 128, 135, 156, 160, 165, 172, 174, 176, 198, 208, 210, 298, 314, 318]}, "dispersion_cm-1": {"(ζ, 0, 0)": {"ζ = 0": [0, 0, 0, 59, 59, 77, 81, 81, 86, 135, 139, 151, 151, 151, 164, 173, 174, 177, 203, 204, 209, 307, 308, 318], "ζ = 1/4*": [29, 35, 50, 62, 63, 70, 76, 83, 88, 130, 132, 145, 155, 157, 161, 173, 174, 176, 200, 206, 209, 302, 310, 318], "ζ = 1/2*": [50, 54, 55, 57, 73, 77, 81, 82, 97, 117, 120, 138, 155, 162, 165, 173, 174, 176, 198, 208, 210, 298, 314, 318], "ζ = 3/4*": [51, 53, 55, 60, 64, 68, 70, 74, 102, 107, 131, 144, 154, 162, 170, 172, 173, 175, 204, 207, 209, 308, 316, 318], "ζ = 1": [50, 50, 53, 53, 61, 62, 62, 66, 96, 103, 149, 152, 155, 155, 172, 172, 172, 174, 205, 205, 212, 316, 317, 317]}, "(ζ, ζ, 0)": {"ζ = 0": [0, 0, 0, 59, 59, 77, 81, 81, 86, 135, 139, 151, 151, 151, 164, 173, 174, 177, 203, 204, 209, 307, 308, 318], "ζ = 1/8*": [18, 23, 39, 59, 63, 71, 78, 82, 87, 133, 135, 147, 153, 155, 162, 173, 174, 177, 203, 204, 210, 305, 310, 317], "ζ = 1/4*": [33, 45, 57, 60, 64, 72, 74, 78, 86, 132, 134, 141, 157, 159, 160, 173, 175, 176, 201, 205, 210, 303, 313, 316], "ζ = 3/8*": [43, 48, 50, 56, 59, 60, 68, 84, 101, 131, 137, 138, 158, 160, 163, 171, 174, 176, 203, 206, 208, 306, 312, 318], "ζ = 1/2": [43, 44, 46, 48, 52, 55, 77, 80, 119, 120, 139, 140, 159, 161, 166, 167, 174, 176, 204, 207, 208, 310, 311, 320]}, "(0, 0, ζ)": {"ζ = 0": [0, 0, 0, 59, 59, 77, 81, 81, 86, 135, 139, 151, 151, 151, 164, 173, 173, 178, 203, 203, 212, 308, 308, 317], "ζ = 1/4*": [15, 15, 27, 59, 59, 75, 79, 79, 83, 137, 141, 146, 152, 152, 167, 173, 173, 178, 203, 203, 212, 310, 310, 317], "ζ = 1/2*": [30, 30, 52, 58, 58, 70, 73, 73, 77, 133, 142, 146, 153, 153, 169, 173, 173, 177, 204, 204, 212, 313, 313, 317], "ζ = 3/4*": [42, 42, 55, 55, 63, 66, 66, 68, 79, 118, 147, 151, 154, 154, 171, 172, 172, 175, 204, 204, 212, 316, 316, 316], "ζ = 1": [50, 50, 53, 53, 61, 62, 62, 66, 96, 103, 149, 152, 155, 155, 172, 172, 172, 174, 205, 205, 212, 316, 317, 317]}}, "density_of_states": {"bin_width_cm-1": 20, "percent_of_modes": [0, 2, 15, 14, 5, 3, 10, 7, 19, 1, 12, 0, 0, 0, 0, 12]}, "mean_frequency_cm-1": 147, "mean_frequency_by_element_cm-1": {"Cu": 128, "Ga": 163, "Al": 282, "Te": 119}, "debye_temperature_of_the_mean_frequency_K": 282, "widest_gap_cm-1": 86, "branch_groups": [{"branches": 18, "range_cm-1": [0, 178], "kinetic_energy_percent": {"Te": 59, "Cu": 33}}, {"branches": 3, "range_cm-1": [198, 212], "kinetic_energy_percent": {"Ga": 65, "Te": 34}}, {"branches": 3, "range_cm-1": [298, 320], "kinetic_energy_percent": {"Al": 87, "Te": 12}}], "zero_point_energy_meV_per_atom": 27.4, "vibrational_free_energy_meV_per_atom": {"50 K": 26, "100 K": 21, "200 K": -3, "298 K": -37, "600 K": -187, "1000 K": -445}, "vibrational_entropy_J_per_K_mol_atoms": {"50 K": 5.9, "100 K": 15.3, "200 K": 29.2, "298 K": 38.4, "600 K": 55.3, "1000 K": 68.0}, "isochoric_heat_capacity_J_per_K_mol_atoms": {"50 K": 9.6, "100 K": 17.2, "200 K": 22.3, "298 K": 23.7, "600 K": 24.6, "1000 K": 24.8}, "isochoric_specific_heat_at_298_K_J_per_g_K": 0.258, "mean_on_site_force_constant_N_per_m": {"Cu": 71, "Ga": 126, "Al": 136, "Te": 135}, "rms_displacement_along_one_axis_at_298_K_Å": {"Cu": 0.125, "Ga": 0.107, "Al": 0.106, "Te": 0.1}, "rms_displacement_along_one_axis_at_0_K_Å": {"Cu": 0.051, "Ga": 0.045, "Al": 0.054, "Te": 0.039}, "rms_displacement_by_axis_at_298_K_Å": {"Cu": {"c": 0.124, "perpendicular to c": 0.126}, "Ga": {"c": 0.106, "perpendicular to c": 0.107}, "Al": {"c": 0.104, "perpendicular to c": 0.106}, "Te": {"c": 0.1, "perpendicular to c": 0.1}}}, "structure": {"cell": {"a": 6.009, "c": 11.95}, "sites": [["Cu", "2a", 0, 0, 0], ["Cu", "2c", 0, 0.5, 0.25], ["Ga", "2b", 0, 0, 0.5], ["Al", "2d", 0, 0.5, 0.75], ["Te", "8g", 0.2395, 0.2497, 0.1253]], "relaxed_in": "r²SCAN+rVV10", "starting_structure": "a calculated one from the Open Quantum Materials Database"}, "ground_state": {"method": "r²SCAN+rVV10", "program": "dft", "energy_above_hull_meV_per_atom": 1, "magnetic_order": "none"}, "notes_on_the_results": {"notes": ["The zone's boundary is listed only where a wave doubles the cell. The softest mode there has 63% of its kinetic energy on Te and 29% on Cu. Cu moves furthest."]}, "run_times": {"this_property": ["r²SCAN+rVV10 single point (8 atoms, 128 k-points): 13 s on 4 vCPUs (AMD EPYC).", "r²SCAN+rVV10 single point, 58 runs: from 7 s (8 atoms, 128 k-points) to 22 s (16 atoms, 64 k-points) on 16 vCPUs (AMD EPYC), summing to 16 min.", "r²SCAN DFPT permittivity and Born charges with their ground state (8 atoms, 5×5×5 k-mesh, 8×8×8 k-mesh for the density and further k-points of its own for the field's response): 97 s on 16 vCPUs (Intel Xeon).", "phonopy, phonon spectrum and thermal properties from given force constants (8 atoms): 3 s on 4 vCPUs (AMD EPYC).", "phonopy, phonon density of states from given force constants (8 atoms): 2 s on 4 vCPUs (AMD EPYC).", "phonopy, phonon dispersion from given force constants (8 atoms): 2 s on 4 vCPUs (AMD EPYC).", "Together these used 4.8 vCPU-hours."]}}